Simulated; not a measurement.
{"material": "amorphous Al₆₀Ti₂₀Sr₁₃Hf₇ oxide", "family": "amorphous high-κ oxides", "design": {"base": "Al", "second": "Sr", "second_percent": 13, "third": "Hf", "third_percent": 7, "fourth": "Ti", "fourth_percent": 20, "nitrogen": 0}, "nominal_atomic_percent": {"Al": 23.35, "Hf": 2.72, "O": 61.09, "Sr": 5.06, "Ti": 7.78}, "method": "The learned potential PET-MAD-S 1.6 cooled 6 melts of about 103 atoms (starting temperature 3100 to 3800 K) at 69 to 84 K/ps, with its pressure corrected to DFT's, to 45% of their starting temperature, and then to 300 K in a few ps. r²SCAN+rVV10 then relaxed each glass's atoms and volume at 0 K. Springs kept the hot anions from pairing. So fast a quench leaves more disorder than a real glass has, and the composition may really crystallise or unmix. VASP then calculated the cells in r²SCAN+rVV10 at one k-point, without spin. A cell counts as relaxed if no force is over 0.15 eV/Å. A learned potential proposes how the ions follow a strain or a field, and directions in which it slides are pinned. That can leave one cell's modulus a fifth too high. The moduli are Voigt's averages, an upper bound. Neighbours are counted within 1.32 times the cation's usual distance to its three nearest anions, and their means are over the cations. The mean bond length averages each kind of bond's median. The formation energy is from the elements' crystals and molecules, whose runs had their own cutoff and k-meshes, with no correction. The electrons' responses are plain r²SCAN's. The spectrum is of independent electrons on a finer mesh, with the empty bands raised by HSE06's shift. Tauc's line is fitted where α is 30,000 to 200,000 per cm, and no gap is given where it ends well below the cells' lowest transitions. The index is at 633 nm, from ε∞ in a finite field, with that spectrum's dispersion.", "check_against_measurements": {"summary": "Against measurements on dense films and bulk glasses of oxides and oxynitrides, this method's mean error, and its root-mean-square error in a change, were: density 1% low and 5% (45 cases); Young's modulus 18% low and 21% (29 cases); index 1% high and 3% (34 cases); dielectric constant κ 3% low and 37% (76 cases); Tauc gap 13% low and 23% (31 cases, and 1 with no value). Over amorphous materials of all sorts, they were 1% high and 2% for 50 bond lengths, and 1% high and 13% for 53 coordination numbers. No formation energy or thermal conductivity was compared.", "properties": {"density": {"bar": "met", "least_change_taken_as_resolved": "12%"}, "Young's modulus": {"bar": "missed, with an error in a change of 21% (23% among films), against a bar of 11% and 64% for predicting no change", "least_change_taken_as_resolved": "26%"}, "refractive index": {"bar": "missed, with an error in a change of 4.1% among films, against a bar of 3.5% and 19% for predicting no change", "least_change_taken_as_resolved": "7%"}, "dielectric constant κ": {"bar": "missed, with an error in a change of 37% (45% among films), against a bar of 15% and 90% for predicting no change", "least_change_taken_as_resolved": "57%"}, "Tauc gap": {"bar": "missed, with an error in a change of 23%, against a bar of 9% and 39% for predicting no change", "least_change_taken_as_resolved": "26%"}, "mean bond length": {"bar": "missed, with an error in a change of 2.7% among films, against a bar of 2% and 22% for predicting no change", "least_change_taken_as_resolved": "4%"}, "mean coordination number": {"bar": "missed, with an error in a change of 13% (15% among films), against a bar of 10% and 69% for predicting no change", "least_change_taken_as_resolved": "17%"}}}, "density_g_per_cm3": {"mean": 4.055, "standard_error": 0.06, "cells": 6}, "youngs_modulus_gpa": {"mean": 118.538, "standard_error": 7.883, "cells": 5}, "refractive_index": {"mean": 1.856, "standard_error": 0.015, "cells": 4}, "static_dielectric_constant": {"mean": 12.602, "standard_error": 0.536, "cells": 4}, "tauc_gap_ev": {"mean": 4.494, "standard_error": 0.058, "cells": 4}, "mean_coordination": {"mean": 5.254, "standard_error": 0.075, "cells": 6}, "mean_bond_length_angstrom": {"mean": 2.017, "standard_error": 0.007, "cells": 6}, "formation_energy_ev_per_atom": {"mean": -3.305, "standard_error": 0.002, "cells": 6}, "reuss_lower_bound_on_youngs_modulus_gpa": 98.402, "neighbours": {"Al": {"O": {"number": 4.583, "median_distance_angstrom": 1.81}}, "Hf": {"O": {"number": 6.294, "median_distance_angstrom": 2.102}}, "O": {"Al": {"number": 1.751, "median_distance_angstrom": 1.81}, "Hf": {"number": 0.284, "median_distance_angstrom": 2.102}, "Sr": {"number": 0.645, "median_distance_angstrom": 2.632}, "Ti": {"number": 0.666, "median_distance_angstrom": 1.927}}, "Sr": {"O": {"number": 7.839, "median_distance_angstrom": 2.632}}, "Ti": {"O": {"number": 5.229, "median_distance_angstrom": 1.927}}}, "spectrum": {"note": "Near and below the gap it includes the defect states that so fast a quench leaves.", "photon_energy_ev": [3.5, 4.0, 4.5, 5.0, 5.5, 6.0, 6.5, 7.0, 7.5], "epsilon_2": [0.0, 0.0, 0.023, 0.243, 0.853, 1.509, 1.967, 2.165, 2.369]}, "notes_on_the_results": {"remarks": ["Cell 4 gave no elastic constants. They came out unstable, which this method's noise can cause.", "HSE06's highest filled and lowest empty levels at Γ, which may be a defect's, lie 4.53, 4.49, 4.57, 4.28 eV apart in the cells. It puts the six levels on each side of the gap 1.29 eV further apart, on average, than r²SCAN does.", "Tauc's line is fitted to the cells' mean r²SCAN spectrum of independent electrons, raised by that much, where α is 30,000 to 200,000 cm⁻¹. α first reaches 10,000 cm⁻¹ at 4.75 eV and 100,000 cm⁻¹ at 5.50 eV.", "The cells' own indices are 1.882, 1.852, 1.815, 1.872, and those cells' mean density is 4.047 g/cm³."]}, "run_times": ["melt and quench on the learned potential PET-MAD-S 1.6 (with VASP's single points, to correct its pressure), 6 runs (100 to 105 atoms): 5,752 to 9,079 s each on 4 vCPUs (AMD EPYC).", "r²SCAN+rVV10 relaxation in VASP, 6 runs (100 to 105 atoms): 389 to 7,884 s each on 16 vCPUs (AMD EPYC, Intel Xeon).", "r²SCAN response to a field in VASP, 4 runs (100 to 103 atoms): 958 to 1,653 s each on 16 vCPUs (AMD EPYC, Intel Xeon).", "r²SCAN+rVV10 force constants in VASP, 4 runs (100 to 103 atoms): 720 to 1,220 s each on 16 vCPUs (AMD EPYC, Intel Xeon).", "r²SCAN+rVV10 elastic constants in VASP, 5 runs (100 to 105 atoms): 732 to 1,157 s each on 16 vCPUs (AMD EPYC, Intel Xeon).", "HSE06 levels in VASP, 4 runs (100 to 103 atoms): 178 to 269 s each on 16 vCPUs (AMD EPYC, Intel Xeon).", "r²SCAN optical spectrum in VASP, 4 runs (100 to 103 atoms): 573 to 994 s each on 16 vCPUs (AMD EPYC).", "r²SCAN+rVV10 elastic constants in VASP, with no result: 1,267 s on 16 vCPUs (AMD EPYC)."]}